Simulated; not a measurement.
{"formula": "Zr4RhIr", "space_group": "I422", "property": "relaxed structure and formation energy", "method": {"name": "r²SCAN", "program": "dft", "known_error": "On alloys and other crystals with few anions or none in our tests, it missed measured formation enthalpies by 0.05 eV per atom and volumes by 1.5% on average. Its competing phases and elements may have used any of our builds. Put on one zero, their energies agreed within 0.13 meV per atom in nine of ten, but about one magnetic run in fifty ended in another state."}, "notes": ["A learned potential took the relaxation's first steps, and DFT finished it. No distortion of lower symmetry was looked for, except any that an order of spins or orbitals brings, so the crystal may be unstable against one.", "The values with spin–orbit coupling rest on a further run, with no atom moved. All the others leave it out.", "The hull is built from a list of measured and predicted phases of these elements, in the same method. Most of those were relaxed by a learned potential and then loosely by DFT, which in a few left the potential's cell as it was.", "In our tests the cohesive energies of 22 transition metals missed by 0.4 eV per atom on average, and a compound carries its elements' errors in proportion.", "The states at the Fermi level are averaged over about 0.1 eV.", "The formation energy is relative to ω-Zr (lower in r²SCAN than its usual form), fcc Rh and fcc Ir.", "Our list of phases has no other structure of this formula, so none was compared."], "structure": {"cell": {"a": 6.491, "c": 5.742}, "sites": [["Zr", "8j", 0.1714, 0.6714, 0.25], ["Rh", "2a", 0, 0, 0], ["Ir", "2b", 0, 0, 0.5]], "relaxed_in": "r²SCAN", "before_relaxation": {"source": "a calculated one from the Alexandria database", "space_group": "I422", "cell": {"a": 6.53, "c": 5.71}, "sites": [["Zr", "8j", 0.1677, 0.6677, 0.25], ["Rh", "2a", 0, 0, 0], ["Ir", "2b", 0, 0, 0.5]]}}, "values": {"formation_energy_eV_per_atom": -0.66, "energy_above_hull_meV_per_atom": 18, "cohesive_energy_eV_per_atom": 6.55, "band_gap_eV": 0.0, "states_at_fermi_level_per_eV_per_atom": 1.13, "unenhanced_sommerfeld_coefficient_mJ_per_K2_per_mol_of_atoms": 2.66, "density_g_per_cm3": 9.06, "volume_Å3_per_atom": 20.16, "magnetic_order": "none", "formation_energy_with_spin_orbit_eV_per_atom": -0.662, "band_gap_with_spin_orbit_eV": 0.0, "states_at_fermi_level_with_spin_orbit_per_eV_per_atom": 1.14, "dimensions_of_bonding": 3, "is_polar": false, "nearest_neighbours_Å": {"Zr–Ir": 2.8, "Zr–Rh": 2.8}, "neighbours": {"Zr": "2 Rh at 2.80 Å, 2 Ir at 2.80 Å and 11 Zr at 3.15 to 3.63 Å", "Rh": "8 Zr at 2.80 Å and 2 Ir at 2.87 Å", "Ir": "8 Zr at 2.80 Å and 2 Rh at 2.87 Å"}, "lowest_mixture_of_other_formulas": [{"formula": "Zr2Ir", "space_group": "Pnma", "share_of_atoms": 0.5, "formation_energy_eV_per_atom": -0.765, "structure_is_from": "Alexandria"}, {"formula": "Zr2Rh", "space_group": "I4/mmm", "share_of_atoms": 0.5, "formation_energy_eV_per_atom": -0.591, "structure_is_by_analogy": true}], "energy_above_that_mixture_meV_per_atom": 18}, "notes_on_the_results": {"notes": ["The Zr₂Rh in the mixture lies 7 meV per atom below a measured form, which is in space group I4/mcm (COD 1524522).", "No lower state came from starting with parallel or opposed spins."]}, "run_times": {"relaxation_and_ground_state": ["The learned potential PET-MAD, first guess at the structure, which DFT may not use (6 atoms): 15 s on 4 vCPUs (AMD EPYC).", "r²SCAN single point, 17 runs: from 8 s (6 atoms, 256 k-points, light settings) to 43 s (12 atoms, 128 k-points, spin-polarised, light settings) on 4 vCPUs (AMD EPYC), summing to 6.1 min.", "r²SCAN relaxation (6 atoms, 7×7×7 k-mesh, 6 steps): 19 s on 4 vCPUs (AMD EPYC).", "r²SCAN single point with band energies (6 atoms, 360 k-points, bands at 163 k-points): 26 s on 4 vCPUs (AMD EPYC).", "r²SCAN single point with density of states (6 atoms, 192 k-points, 1,536-point k-mesh for the density of states): 21 s on 4 vCPUs (AMD EPYC).", "r²SCAN+SOC single point with density of states (6 atoms, 192 k-points, 1,536-point k-mesh for the density of states): 20 s on 16 vCPUs (AMD EPYC).", "Together these used 35 vCPU-minutes."]}}